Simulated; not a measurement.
{"formula": "Pd3Au13", "space_group": "Amm2", "property": "Mössbauer parameters", "of": {"nucleus": "197Au"}, "method": {"name": "r²SCAN", "program": "dft", "known_error": "Those of linear gold(I) were 11 to 38% too small, and those of square-planar gold(III) up to 1.9 mm/s off, most of all where the measured one is near zero."}, "notes": ["Spin–orbit coupling is left out, which can move the gradients at and beside Au. In our tests it moved some heavy elements' by next to nothing, and Bi's in Bi₂Se₃ by over half."], "caution": "Some of these results are doubtful; see the notes after them.", "values": {"sites": {"Au1": {"isomer_shift_mm_per_s": null, "quadrupole_splitting_mm_per_s": 0.07}, "Au2": {"isomer_shift_mm_per_s": null, "quadrupole_splitting_mm_per_s": 0.16}, "Au3": {"isomer_shift_mm_per_s": null, "quadrupole_splitting_mm_per_s": 0.16}, "Au4": {"isomer_shift_mm_per_s": null, "quadrupole_splitting_mm_per_s": 0.16}, "Au5": {"isomer_shift_mm_per_s": null, "quadrupole_splitting_mm_per_s": -0.19, "Vzz_1e21_V_per_m2": -1.74, "asymmetry": 0.47, "Vzz_axis": "at 52° to its shortest bond (to Pd)"}, "Au6": {"isomer_shift_mm_per_s": null, "quadrupole_splitting_mm_per_s": 0.2, "Vzz_1e21_V_per_m2": 1.86, "asymmetry": 0.3, "Vzz_axis": "along c"}, "Au7": {"isomer_shift_mm_per_s": null, "quadrupole_splitting_mm_per_s": -0.25, "Vzz_1e21_V_per_m2": -2.34, "asymmetry": 0.16, "Vzz_axis": "at 47° to its shortest bond (to Pd)"}}}, "structure": {"cell": {"a": 8.164, "b": 8.043, "c": 8.286}, "sites": [["Pd", "2a", 0, 0, 0], ["Pd", "4c", 0.2502, 0, 0.2523], ["Au", "2a", 0, 0, 0.4985], ["Au", "2b", 0.5, 0, 0.0049], ["Au", "2b", 0.5, 0, 0.5001], ["Au", "4c", 0.2475, 0, 0.7522], ["Au", "4d", 0, 0.2447, 0.2498], ["Au", "4e", 0.5, 0.2477, 0.2523], ["Au", "8f", 0.2475, 0.2475, 0.002]], "relaxed_in": "r²SCAN", "starting_structure": "a calculated one from the Alexandria database"}, "ground_state": {"method": "r²SCAN", "program": "dft", "energy_above_hull_meV_per_atom": 6, "magnetic_order": "none"}, "notes_on_the_results": {"notes": ["The parameters are for atoms at rest. Velocities are for the γ ray of 77.3 keV. The splitting has the sign of eQVzz, for the ground level's tabulated quadrupole moment Q of +547 mb (Stone, IAEA, INDC(NDS)-0833, 2021). A site's number counts its element's sites in the structure's order.", "At Au1 the isomer shift comes out as −0.71 mm/s.", "At Au1, a coarser mesh of k-points changes the quadrupole splitting by 0.06 mm/s.", "So its gradient, in 10²¹ V/m², isn't given as a value: Vzz = +0.69 along b and η = 0.14.", "At Au2 the isomer shift comes out as −0.69 mm/s.", "At Au2, a coarser mesh of k-points changes the quadrupole splitting by 0.05 mm/s.", "So its gradient, in 10²¹ V/m², isn't given as a value: Vzz = +1.36 along b and η = 0.90.", "At Au3 the isomer shift comes out as −0.58 mm/s.", "At Au3, a coarser mesh of k-points changes the quadrupole splitting by 0.06 mm/s.", "So its gradient, in 10²¹ V/m², isn't given as a value: Vzz = +1.45 along b and η = 0.34.", "At Au4 the isomer shift comes out as −0.84 mm/s.", "At Au4, a coarser mesh of k-points changes the quadrupole splitting by 0.05 mm/s.", "So its gradient, in 10²¹ V/m², isn't given as a value: Vzz = +1.36 at 68° to its shortest bond (to Au) and η = 0.92.", "At Au5 the isomer shift comes out as −0.29 mm/s.", "At Au5, a coarser mesh of k-points changes the quadrupole splitting by 0.04 mm/s.", "At Au6 the isomer shift comes out as −0.51 mm/s.", "At Au6, a coarser mesh of k-points changes the quadrupole splitting by 0.04 mm/s.", "At Au7 the isomer shift comes out as −0.44 mm/s.", "At Au7, a coarser mesh of k-points changes the quadrupole splitting by 0.05 mm/s.", "By Löwdin's projections in the DFT code, Au5's d orbitals hold 9.76 electrons, and dxy + dx²−y² − (dxz + dyz)/2 − dz² is 0.00, with z along the axis of Vzz; Au6's d orbitals hold 9.77 electrons, and dxy + dx²−y² − (dxz + dyz)/2 − dz² is 0.00, with z along the axis of Vzz; Au7's d orbitals hold 9.77 electrons, and dxy + dx²−y² − (dxz + dyz)/2 − dz² is 0.00, with z along the axis of Vzz. These counts move charge from anions to cations, so they compare only between sites with like neighbours, and to about 0.03 electron. A positive imbalance makes Vzz more positive, but uneven p orbitals, which aren't counted, often outweigh it.", "The isomer shift is against a source in Pt, from the density at the nucleus by a straight line that is fitted to the measured shifts of 12 sites. It misses those by nearly a fifth of their range, so the shift isn't given as a value."]}, "run_times": {"this_property": ["r²SCAN single point with electric field gradients (16 atoms, 720 k-points): 2.7 min on 4 vCPUs (Intel Xeon).", "r²SCAN single point with electric field gradients on a coarser k-mesh as a check (16 atoms, 360 k-points): 3.2 min on 4 vCPUs (Intel Xeon).", "r²SCAN single point (16 atoms, 360 k-points): 33 s on 16 vCPUs (AMD EPYC).", "Together these used 32 vCPU-minutes."]}}